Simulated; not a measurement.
{"formula": "Mo2BC", "space_group": "Cmcm", "property": "relaxed structure and ground state", "method": {"name": "optB88-vdW", "program": "VASP 6.6.1", "in_general": "The crystal is relaxed with density functional theory in VASP, a plane-wave PAW code, using optB88-vdW, a nonlocal van der Waals functional, with spin. DFT starts from a learned potential's guess (PET-MAD or PET-OMat) where that lies near the starting structure, and from the starting structure too where the guess goes far. A few collinear magnetic orders are tried wherever a moment survives, and the relaxation keeps the starting symmetry unless such an order lowers it. All this is at 0 K, for perfectly ordered crystals, without zero-point energy, spin–orbit coupling or a Hubbard U. VASP gives the energies, forces and stresses, and our own optimiser moves the atoms and the cell, with the stress corrected for the finite cutoff."}, "values": {"volume_Å3_per_atom": 10.49, "density_g_per_cm3": 8.5, "formation_energy_eV_per_atom": -0.261, "band_gap_eV": 0.0, "magnetic_order": "none"}, "structure": {"cell": {"a": 3.11, "b": 17.554, "c": 3.073}, "sites": [["Mo", "4c", 0, 0.0722, 0.25], ["Mo", "4c", 0, 0.3148, 0.25], ["B", "4c", 0, 0.4722, 0.25], ["C", "4c", 0, 0.1914, 0.25]], "relaxed_in": "optB88-vdW", "starting_structure": "a calculated one from the Materials Project", "before_relaxation": {"space_group": "Cmcm", "cell": {"a": 3.115, "b": 17.541, "c": 3.077}, "sites": [["Mo", "4c", 0, 0.0719, 0.25], ["Mo", "4c", 0, 0.3145, 0.25], ["B", "4c", 0, 0.4721, 0.25], ["C", "4c", 0, 0.1912, 0.25]]}}, "notes_on_the_results": {"notes": ["Relaxed Mo₂BC: space group Cmcm, 8 atoms in the primitive cell, 10.49 Å³ per atom, 8.50 g/cm³", "Neighbours: Mo1 has 1 C at 2.09 Å, 6 B (4 at 2.32 and 2 at 2.34 Å) and 10 Mo at 2.95 to 3.11 Å. Mo2 has 5 C (1 at 2.17 and 4 at 2.19 Å), 1 B at 2.76 Å and 12 Mo at 2.95 to 3.15 Å [MoC₅B octahedron, uneven bonds]. B has 2 B at 1.82 Å (115° apart) and 7 Mo (4 at 2.32, 2 at 2.34 and 1 at 2.76 Å). C has 6 Mo (1 at 2.09, 1 at 2.17 and 4 at 2.19 Å).", "Formation energy: −0.261 eV per atom, from bcc Mo (space group Im-3m), α-rhombohedral B (space group R-3m) and graphite (space group P6_3/mmc).", "Magnetism: no moments. No lower state came from starting with parallel spins.", "Band gap (optB88-vdW): none, so it is a metal. The density of states at the Fermi level, averaged over about 0.1 eV, is 0.38 per eV per atom."]}, "run_times": {"this_calculation": ["VASP, optB88-vdW single point, 4 runs (8 atoms): from 36 s (280 k-points, light settings) to 77 s (280 k-points, spin-polarised, light settings) on 16 vCPUs, summing to 3.7 min.", "The learned potential PET-OMat, finite-difference Hessian to precondition DFT's relaxation, 2 runs (8 atoms): 8 to 9 s each on 4 vCPUs (AMD EPYC).", "VASP, optB88-vdW relaxation, 2 runs (8 atoms): 3.3 min (240 k-points, 5 steps) and 4.1 min (640 k-points, 3 steps) on 16 vCPUs (AMD EPYC).", "VASP, optB88-vdW single point with band energies (8 atoms, 640 k-points, bands at 239 k-points): 2.5 min on 16 vCPUs (AMD EPYC).", "Together these used 3.6 vCPU-hours."]}}